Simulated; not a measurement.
{"subject": "Segregation of S in place of Si to the Σ3 (112)[1-10] symmetric tilt boundary of CoSi2 (fluorite)", "series": ["Guests in place of Si at the Σ3 (112)[1-10] symmetric tilt boundary of CoSi2 (fluorite), in which the guest changes", "S in place of Si at the grain boundaries of CoSi2 (fluorite), in which the boundary changes"], "method": "Plane-wave PAW r²SCAN in our DFT code, at a cutoff of 510 eV, with no spin–orbit coupling, zero-point energy or entropy. The periodic cell has 198 sites and one guest for every 1.04 nm² of the boundary, 9.2 Å from its images. Its size is fixed, and its second boundary, whose atoms are held, is 12.1 Å away. The learned potential PET-MAD proposed forms at the boundary from 91 starts. r²SCAN relaxed 8 of those forms, mostly the likeliest to be lowest. The perfect crystal, in a cell of 96 sites, was searched likewise. Throughout, the perfect crystal included, the guest replaces one Si atom. It may prefer another sort of site, which isn't compared here. A guest beside a vacancy wasn't tried, and a large one may lie lower there. Relaxations ran to 0.015 eV/Å, looser than the program's default, on 4 k-points with a Gaussian smearing of 0.25 eV. Each energy is a single point on 24 k-points, at a smearing of 0.15 eV, with a search for lower electronic states, extrapolated to no smearing. In those the program solves a few k-points and interpolates to the rest, which isn't its default, and the search's trials take a coarser mesh. The other cells' meshes are about as dense. The other methods are such single points on r²SCAN's lowest structures, scaled to their own volume of CoSi2: PBEsol (390 eV, lengths × 0.9993) and RPBE (390 eV, lengths × 1.0144). Neighbours are an element's atoms up to 1.25 times as far as its nearest. A segregation energy is a form's energy less that of the guest's lowest form in the perfect crystal, so a negative one means that the boundary binds it. Whether the guest would dissolve or precipitate isn't tested.", "known_errors": "In our tests on 6 cases in conducting compounds, twice the area moved the lowest segregation energy by 0.03 eV on average (3% of the mean size, and at most 0.05 eV), and the change in the work of separation by 0.02 eV on average (2% of the mean size, and at most 0.03 eV). Harder searches on other potentials found a form over 0.05 eV lower, in the bulk or at the boundary, in 1 of 20 random cases, and on the faces in 1 of 20. The wider cells were of NiAl, RuAl and TiN, the searches were in those, ZrN and TaN, and neither had a silicide or an antisite. ", "lab_check": "Too few measurements could be compared to pass or fail our segregation energies in conducting compounds. Against the only one, a loosely measured free energy in NiAl, r²SCAN bound the guest too strongly, by 438% of the measured size.", "clean_boundary": {"method": "r²SCAN", "crystal": "fluorite", "sigma": 3, "disorientation_deg": 60.0, "energy_J_m2": 0.712, "excess_volume_A": 0.14, "work_of_separation_J_m2": 3.52, "roomiest_hole_radius_A": 2.33, "roomiest_hole_radius_in_the_bulk_A": 2.3, "repeat_in_coincidence_cells": 1, "found_by": "A search of 869 trials on interatomic potentials, ranked by the learned PET-MAD, varied the grains' slide, the boundary's number of atoms and its repeat, at the crystal's composition. r²SCAN relaxed the lowest candidates, and this is the lowest of those that ended soundly, or the simplest that ties with it."}, "in_the_perfect_crystal": [{"form": "in place of Si", "r²SCAN": {"site_without_the_guest": {"neighbours": "4 Co at a mean 2.30 Å and 6 Si at a mean 2.66 Å", "Voronoi_volume_A3": 13.5}, "guest_to_neighbours_A": {"Co": [2.2, 2.2, 2.2, 2.2], "Si": [2.74, 2.74, 2.75, 2.75, 2.75, 2.76]}, "guest_Voronoi_volume_A3": 13.4, "largest_move_of_the_host_A": 0.11, "guest_Bader_charge_e": -0.65}}], "at_the_boundary": [{"form": "in place of Si, 1.0 Å from the plane", "such_places_per_nm2": 2.89, "r²SCAN": {"site_without_the_guest": {"neighbours": "4 Co at a mean 2.40 Å and 6 Si at a mean 2.68 Å", "Voronoi_volume_A3": 14.1}, "guest_to_neighbours_A": {"Co": [2.18, 2.19, 2.19], "Si": [2.33, 2.72, 2.85, 2.86]}, "guest_Voronoi_volume_A3": 14.4, "largest_move_of_the_host_A": 0.29, "guest_Bader_charge_e": -0.82, "segregation_energy_eV": -0.22}}, {"form": "in place of Si, on the plane (the roomiest site)", "such_places_per_nm2": 2.89, "r²SCAN": {"site_without_the_guest": {"neighbours": "3 Co at a mean 2.29 Å and 5 Si at a mean 2.64 Å", "Voronoi_volume_A3": 15.8}, "guest_off_that_site_A": 0.35, "guest_to_neighbours_A": {"Co": [2.22, 2.24, 2.26], "Si": [2.45, 2.61, 2.81, 2.93, 2.97]}, "guest_Voronoi_volume_A3": 16.0, "largest_move_of_the_host_A": 0.15, "guest_Bader_charge_e": -0.77, "segregation_energy_eV": -0.19}}, {"form": "in place of Si, 1.2 Å from the plane", "such_places_per_nm2": 2.89, "r²SCAN": {"site_without_the_guest": {"neighbours": "4 Co at a mean 2.30 Å and 6 Si at a mean 2.71 Å", "Voronoi_volume_A3": 13.7}, "guest_to_neighbours_A": {"Co": [2.15, 2.22, 2.22, 2.23], "Si": [2.63, 2.65, 2.65, 2.68, 3.1, 3.1]}, "guest_Voronoi_volume_A3": 13.5, "largest_move_of_the_host_A": 0.14, "guest_Bader_charge_e": -0.73, "segregation_energy_eV": -0.1}}, {"form": "in place of Si, 1.4 Å from the plane", "such_places_per_nm2": 2.89, "r²SCAN": {"site_without_the_guest": {"neighbours": "3 Co at a mean 2.26 Å and 6 Si at a mean 2.57 Å", "Voronoi_volume_A3": 13.3}, "guest_to_neighbours_A": {"Co": [2.18, 2.18, 2.26], "Si": [2.36, 2.7, 2.71, 2.78, 2.79, 2.79]}, "guest_Voronoi_volume_A3": 14.1, "largest_move_of_the_host_A": 0.24, "guest_Bader_charge_e": -0.89, "segregation_energy_eV": -0.02}}, {"form": "in place of Si, 3.2 Å from the plane", "such_places_per_nm2": 2.89, "r²SCAN": {"site_without_the_guest": {"neighbours": "4 Co at a mean 2.31 Å and 6 Si at a mean 2.68 Å", "Voronoi_volume_A3": 13.8}, "guest_to_neighbours_A": {"Co": [2.19, 2.2, 2.24, 2.24], "Si": [2.7, 2.71, 2.81, 2.84, 2.84, 2.85]}, "guest_Voronoi_volume_A3": 13.8, "largest_move_of_the_host_A": 0.15, "guest_Bader_charge_e": -0.65, "segregation_energy_eV": 0.01}}, {"form": "in place of Si, 2.2 Å from the plane", "such_places_per_nm2": 2.89, "r²SCAN": {"site_without_the_guest": {"neighbours": "4 Co at a mean 2.30 Å and 6 Si at a mean 2.66 Å", "Voronoi_volume_A3": 13.4}, "guest_to_neighbours_A": {"Co": [2.16, 2.16, 2.16, 2.24], "Si": [2.55, 2.74, 2.74, 2.81, 2.84, 2.84]}, "guest_Voronoi_volume_A3": 13.2, "largest_move_of_the_host_A": 0.2, "guest_Bader_charge_e": -0.67, "segregation_energy_eV": 0.03}}, {"form": "in place of Si, 0.1 Å from the plane (the tightest site)", "such_places_per_nm2": 2.89, "r²SCAN": {"site_without_the_guest": {"neighbours": "5 Co at a mean 2.35 Å and 6 Si at a mean 2.77 Å", "Voronoi_volume_A3": 13.2}, "guest_to_neighbours_A": {"Co": [2.24, 2.26, 2.26, 2.31, 2.31], "Si": [2.69, 2.77, 2.77, 2.88, 3.01, 3.01]}, "guest_Voronoi_volume_A3": 13.2, "largest_move_of_the_host_A": 0.2, "guest_Bader_charge_e": -0.68, "segregation_energy_eV": 0.1}}], "lowest_form": {"segregation_energy_eV": {"r²SCAN": -0.22, "PBEsol": -0.24, "RPBE": -0.26}, "agreement": "The methods agree on the sign. In r²SCAN, PBEsol and RPBE the boundary binds the guest. They span 0.04 eV, or 15% of the largest.", "second_code": "On the same structures and the relaxations' k-points, VASP's r²SCAN differs from our DFT code's by -0.008 eV, or 3.6% of the value."}, "cohesion": {"method": "The cell is parted at the weakest cut that was found for the clean boundary (others may be as weak) by 13 Å of vacuum, with a dipole correction, and relaxed. The change in the work of separation is the guest's energy on the faces less that in its lowest form at the boundary (Rice and Wang's measure), so a positive one strengthens it and a negative one embrittles it. This is ideal brittle parting, with no plasticity, and it matters only as far as the guest gathers there. r²SCAN relaxed 5 of the potential's forms on the faces.", "lab_check": "Too few measurements could be compared to pass or fail our changes to cohesion in conducting compounds. r²SCAN had the right sign for 0 of 2 guests that mechanical tests find to strengthen NiAl's boundaries, or for 2 of 2 with the guest left where the cut finds it. No other compound was checked.", "doubts": ["Some of these results are doubtful; see the notes after them."], "with_the_guest_in_its_lowest_form_on_or_just_under_either_face": {"form": "in place of Si, in the outermost plane of a face", "r²SCAN": {"site_without_the_guest": {"neighbours": "4 Si at a mean 2.46 Å"}, "guest_to_neighbours_A": {"Si": [2.37, 2.37, 2.39, 2.6]}, "largest_move_of_the_host_A": 0.21, "guest_Bader_charge_e": -1.18, "change_in_work_function_eV": -0.13, "segregation_energy_eV": -2.21}, "change_in_work_of_separation_eV_per_guest": {"r²SCAN": -1.99, "PBEsol": -1.89, "RPBE": -1.93}, "at_this_coverage": {"r²SCAN": {"J_m2": -0.31, "percent_of_the_clean_work": -8.7}}, "agreement": "The methods agree on the sign. In r²SCAN, PBEsol and RPBE it lowers the work of separation of the boundary. They span 0.10 eV, or 5% of the largest."}, "with_the_guest_left_where_that_cut_finds_it": "the same form", "notes_on_the_results": {"doubts": ["Relaxed again without the guest, the host of the lowest form on the faces ends in another form, 0.82 eV below the clean parted cell in r²SCAN. The guest's energies there count from that host. If it takes that form only once the guest has gone, they're too high by as much.", "In r²SCAN, on the faces, the cell without the guest is magnetic, which may be an artefact.", "So its faces are metastable, and the value of a guest that disturbs them is unsure by up to about 0.9 eV."]}}, "structure": {"about": "The lowest form at the boundary, relaxed in r²SCAN, in Å, from the guest outwards. The boundary is normal to z.", "cell": [[11.276, 0.0, 0.0], [0.0, 9.207, 0.0], [0.0, 0.0, 24.144]], "atoms": "S 0.00 0.00 0.00; Co 0.00 -2.17 0.22; Co -1.83 0.72 0.97; Co 1.83 0.72 0.97; Si 0.00 0.36 -2.31; Si 0.00 1.48 2.27; Si -1.95 -1.65 1.27; Si 1.95 -1.65 1.27; Si -2.08 1.78 -1.05; Si 2.08 1.78 -1.05; Co 0.00 -1.97 -2.27; Si -1.83 -2.78 -1.12; Si 1.83 -2.78 -1.12; Si -1.85 3.06 1.11; Si 1.86 3.06 1.11; Si -3.75 -0.12 0.00; Si 3.75 -0.13 -0.01; Si -1.87 -0.08 3.26; Si 1.87 -0.08 3.26; Si 0.00 -3.12 2.30; Co -1.85 1.23 -3.20; Co 1.85 1.23 -3.20; Si -1.88 -1.14 -3.29; Si 1.88 -1.14 -3.29; Co 0.00 3.76 2.27; Co 0.00 0.66 4.38; Co -3.75 -2.42 0.17; Si -3.77 0.41 -2.37; Si 3.77 0.41 -2.37; Co 3.76 -2.42 0.17; Si -3.74 1.39 2.19; Si 3.74 1.39 2.19; Si 0.00 -4.55 0.21; Co -1.89 -2.41 3.39; Co 1.89 -2.40 3.39; Co -1.90 4.08 -1.07; Co 1.90 4.08 -1.07; Co -3.77 -1.86 -2.17; Co 3.77 -1.86 -2.17; Si 0.00 -1.65 4.46; Si 0.00 1.99 -4.38; Si 0.00 -4.28 -2.27; Si 0.00 -2.62 -4.43; Si -1.88 3.53 -3.34; Si 1.88 3.53 -3.34; Si 0.00 2.97 4.44; Si -3.76 -3.20 2.30; Si 3.77 -3.20 2.30; Co -3.75 3.67 2.28; Co 3.76 3.67 2.28; Co -5.64 0.66 1.02; Si -1.87 0.48 -5.44; Si 1.88 0.48 -5.44; Co -3.75 0.64 4.36; Co 3.75 0.64 4.36; Si -3.78 4.48 0.22; Si 3.78 4.48 0.22; Si -1.89 4.49 3.38; Si 1.89 4.49 3.38; Si -5.64 1.64 -1.01; Si -1.88 1.41 5.47; Si 1.88 1.41 5.47; Si -5.64 -1.66 1.23; Co -1.88 -1.81 -5.46; Co 1.89 -1.81 -5.46; Si -3.77 -1.66 4.46; Si 3.77 -1.66 4.46; Si -3.75 -4.22 -2.25; Si 3.76 -4.22 -2.25; Si -3.74 2.01 -4.39; Si 3.75 2.01 -4.39; Co 0.00 4.28 -4.42; Si -3.75 -2.59 -4.38; Si 3.76 -2.59 -4.38; Si -5.64 -2.82 -1.13; Si -5.64 2.99 1.12; Si -5.64 -0.10 3.27; Si -3.76 2.94 4.44; Si 3.76 2.94 4.44; Si 0.01 -0.14 6.55; Si 0.00 -1.04 -6.54; Si -5.64 -1.12 -3.29; Co -5.64 1.27 -3.25; Co 0.00 1.26 -6.54; Si -1.88 -3.20 5.54; Si 1.88 -3.20 5.54; Co -1.88 3.71 5.55; Co 1.89 3.71 5.55; Co -5.64 -2.42 3.37; Co -5.63 4.02 -1.09; Co 0.00 -2.45 6.63; Si -1.87 -4.12 -5.50; Si 1.88 -4.12 -5.50; Co -3.75 4.32 -4.41; Co 3.76 4.32 -4.41; Si -5.64 3.56 -3.37; Si 0.00 3.56 -6.60; Si -3.75 -0.14 6.55; Si 3.76 -0.14 6.55; Si -3.76 -1.03 -6.53; Si 3.77 -1.03 -6.53; Co -3.75 1.27 -6.53; Co 3.76 1.27 -6.53; Si -5.63 0.50 -5.46; Co -1.87 0.62 7.64; Co 1.89 0.62 7.64; Si -5.64 4.47 3.38; Si -5.64 1.40 5.46; Si 0.00 4.46 6.64; Co -3.76 -2.45 6.63; Co 3.77 -2.45 6.63; Co -5.63 -1.80 -5.45; Si -1.88 -1.67 7.70; Si 1.89 -1.67 7.70; Si -1.87 2.03 -7.63; Si 1.88 2.03 -7.63; Si -1.87 -2.57 -7.64; Si 1.88 -2.57 -7.64; Si -3.75 3.57 -6.60; Si 3.76 3.57 -6.60; Si -1.87 2.93 7.68; Si 1.89 2.93 7.68; Si -5.63 -3.20 5.53; Si 0.00 0.51 -8.71; Co -5.63 3.70 5.55; Si 0.01 1.39 8.67; Si -3.76 4.46 6.64; Si 3.76 4.46 6.64; Si -5.64 -4.11 -5.50; Co 0.00 -1.80 -8.70; Co -1.87 4.34 -7.69; Co 1.88 4.34 -7.69; Si 0.01 -3.14 8.79; Si -3.75 0.51 -8.70; Si 3.76 0.51 -8.70; Co -5.63 0.62 7.63; Si -3.75 1.39 8.67; Si 3.77 1.39 8.67; Co 0.01 3.67 8.86; Co -3.75 -1.80 -8.70; Co 3.76 -1.80 -8.70; Si -5.63 -1.67 7.70; Si -5.63 2.04 -7.62; Si 0.01 -4.12 -8.79; Si -5.63 -2.57 -7.63; Si -5.63 2.93 7.68; Si -1.87 -0.01 9.81; Si 1.88 -0.01 9.81; Si -1.87 -1.01 -9.78; Si 1.88 -1.01 -9.78; Si -3.75 -3.14 8.79; Si 3.76 -3.14 8.79; Co -1.88 1.32 -9.80; Co 1.88 1.32 -9.80; Co -3.75 3.67 8.86; Co 3.76 3.67 8.86; Co -1.87 -2.38 9.90; Co 1.88 -2.38 9.90; Si -3.75 -4.11 -8.79; Si 3.76 -4.11 -8.79; Co -5.63 4.34 -7.69; Si -1.88 3.61 -9.86; Si 1.88 3.61 -9.86; Si -1.87 4.54 9.72; Si 1.88 4.54 9.72; Co 0.01 0.98 10.96; Si 0.01 -1.41 10.94; Si 0.00 2.00 -10.95; Si 0.01 -2.55 -10.84; Si -5.63 -0.01 9.81; Si -5.63 -1.01 -9.78; Co -5.63 1.32 -9.80; Si 0.01 3.37 11.09; Co -3.75 0.98 10.96; Co 3.76 0.98 10.96; Co -5.63 -2.38 9.90; Si -3.75 -1.41 10.94; Si 3.76 -1.41 10.94; Si -3.75 2.00 -10.95; Si -3.75 -2.55 -10.84; Si 3.76 2.00 -10.95; Si 3.76 -2.55 -10.84; Co 0.01 4.33 -11.05; Si -5.63 3.61 -9.86; Si -1.87 0.53 -11.87; Si 1.88 0.53 -11.87; Si -5.63 4.54 9.72; Co -1.87 -1.78 -11.90; Co 1.88 -1.78 -11.90; Si -3.75 3.37 11.09; Si 3.76 3.37 11.09; Co -3.75 4.34 -11.05; Co 3.76 4.34 -11.05; Si -1.87 -4.05 12.06; Si 1.88 -4.05 12.06; Si -5.63 0.53 -11.87; Co -5.63 -1.78 -11.90; Si -5.63 -4.05 12.06"}, "run_times": ["relaxations with the learned potential PET-MAD, which propose the guest's sites, 3 runs (96 to 198 atoms): 55 to 770 s each on 16 vCPUs (AMD EPYC, Intel Xeon).", "r²SCAN relaxation in our DFT code, 12 runs (96 to 198 atoms): 67 to 510 s each on 8 vCPUs (AMD EPYC, Intel Xeon).", "r²SCAN single point, with a search for lower electronic states, in our DFT code, 2 runs (96 atoms): 477 to 478 s each on 8 vCPUs (AMD EPYC).", "PBEsol stresses of the perfect crystal, for its lattice, in our DFT code (3 atoms): 6 s on 16 vCPUs (AMD EPYC).", "PBEsol single point, with a search for lower electronic states, in our DFT code, 2 runs (96 atoms): 164 to 176 s each on 8 vCPUs (AMD EPYC).", "RPBE stresses of the perfect crystal, for its lattice, in our DFT code (3 atoms): 6 s on 16 vCPUs (AMD EPYC).", "RPBE single point, with a search for lower electronic states, in our DFT code, 2 runs (96 atoms): 163 to 199 s each on 8 vCPUs (AMD EPYC).", "r²SCAN single point, with a search for lower electronic states, in our DFT code, 8 runs (198 atoms): 947 to 1,354 s each on 16 vCPUs (AMD EPYC, Intel Xeon).", "PBEsol single point, with a search for lower electronic states, in our DFT code (198 atoms): 508 s on 16 vCPUs (AMD EPYC).", "PBEsol single point, with a search for lower electronic states, in our DFT code, 2 runs (198 atoms): 26 to 36 s each on one H200.", "RPBE single point, with a search for lower electronic states, in our DFT code (198 atoms): 553 s on 16 vCPUs (AMD EPYC).", "RPBE single point, with a search for lower electronic states, in our DFT code, 2 runs (198 atoms): 25 to 41 s each on one H200.", "r²SCAN relaxation in our DFT code (198 atoms): 17 s on one H200.", "r²SCAN relaxation in our DFT code, 5 runs (198 atoms): 303 to 692 s each on 16 vCPUs (AMD EPYC, Intel Xeon).", "r²SCAN single point, with a search for lower electronic states, in our DFT code (198 atoms): 78 s on one H200.", "r²SCAN relaxation in our DFT code, 2 runs (198 atoms): 18 to 19 s each on one H100.", "r²SCAN single point, with a search for lower electronic states, in our DFT code, 2 runs (198 atoms): 108 to 209 s each on one H100.", "PBEsol single point, with a search for lower electronic states, in our DFT code, 2 runs (198 atoms): 40 to 58 s each on one H100.", "RPBE single point, with a search for lower electronic states, in our DFT code, 2 runs (198 atoms): 41 to 49 s each on one H100."]}